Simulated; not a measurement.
{"formula": "W3Mn8Al", "space_group": "P3m1", "property": "relaxed structure and formation energy", "method": {"name": "r²SCAN", "program": "dft", "known_error": "On magnetic metals in our tests, it missed measured formation enthalpies by 0.08 eV per atom and volumes by 2% on average. Its competing phases and elements may have used any of our builds. Put on one zero, their energies agreed within 0.13 meV per atom in nine of ten, but about one magnetic run in fifty ended in another state."}, "notes": ["A learned potential took the relaxation's first steps, and DFT finished it. No distortion of lower symmetry was looked for, except any that an order of spins or orbitals brings, so the crystal may be unstable against one.", "The values with spin–orbit coupling rest on a further run, with no atom moved and the spins started along c. All the others leave it out.", "The hull is built from a list of measured and predicted phases of these elements, in the same method. Most of those were relaxed by a learned potential and then loosely by DFT, which in a few left the potential's cell as it was.", "In our tests the cohesive energies of 22 transition metals missed by 0.4 eV per atom on average, and a compound carries its elements' errors in proportion.", "The states at the Fermi level are averaged over about 0.1 eV.", "A label such as W1 counts that element's sites, in the structure's order.", "The formation energy is relative to bcc W, antiferromagnetic δ-Mn (lower in r²SCAN than its usual form) and fcc Al.", "Our list of phases has no other structure of this formula, so none was compared.", "A non-collinear magnetic order, of which none was calculated, may be lower.", "r²SCAN can give a metal moments that are too large, or that the real one lacks, and can choose the wrong order."], "caution": "Some of these results are doubtful; see the notes after them.", "structure": {"cell": {"a": 4.841, "c": 7.777}, "sites": [["W", "1a", 0, 0, 0], ["W", "1a", 0, 0, 0.3548], ["W", "1b", "1/3", "2/3", 0.4871], ["Mn", "1c", "2/3", "1/3", 0.4195], ["Mn", "1c", "2/3", "1/3", 0.9197], ["Mn", "3d", 0.4941, 0.5059, 0.1705], ["Mn", "3d", 0.8397, 0.1603, 0.6728], ["Al", "1b", "1/3", "2/3", 0.8545]], "relaxed_in": "r²SCAN", "before_relaxation": {"source": "a calculated one, made by putting other elements into a structure from the Materials Project or the Crystallography Open Database and relaxing it with the learned potential PET-OMat", "space_group": "P3m1", "cell": {"a": 4.679, "c": 7.767}, "sites": [["W", "1a", 0, 0, 0], ["W", "1a", 0, 0, 0.3729], ["W", "1b", "1/3", "2/3", 0.5077], ["Mn", "1c", "2/3", "1/3", 0.4296], ["Mn", "1c", "2/3", "1/3", 0.9367], ["Mn", "3d", 0.4932, 0.5068, 0.1864], ["Mn", "3d", 0.8381, 0.1619, 0.6877], ["Al", "1b", "1/3", "2/3", 0.8736]]}}, "values": {"formation_energy_eV_per_atom": 0.064, "energy_above_hull_meV_per_atom": 126, "cohesive_energy_eV_per_atom": 4.38, "band_gap_eV": 0.0, "states_at_fermi_level_per_eV_per_atom": 0.77, "unenhanced_sommerfeld_coefficient_mJ_per_K2_per_mol_of_atoms": 1.82, "density_g_per_cm3": 10.71, "volume_Å3_per_atom": 13.16, "magnetic_order": "antiferromagnetic", "kind_of_order_is_decided_in_this_method": true, "net_moment_μB_per_formula_unit": 0.0, "formation_energy_with_spin_orbit_eV_per_atom": 0.069, "band_gap_with_spin_orbit_eV": 0.0, "states_at_fermi_level_with_spin_orbit_per_eV_per_atom": 0.76, "dimensions_of_bonding": 3, "is_polar": true, "nearest_neighbours_Å": {"Mn–Mn": 2.33, "W–Mn": 2.76, "W–W": 2.76, "Mn–Al": 2.8}, "neighbours": {"W1": "1 W at 2.76 Å, 12 Mn (6 at 2.76, 3 at 2.86 and 3 at 2.88 Å) and 3 Al at 3.02 Å", "W2": "4 W (1 at 2.76 and 3 at 2.98 Å) and 12 Mn (9 at 2.81 and 3 at 2.84 Å)", "W3": "12 Mn (3 at 2.81, 6 at 2.82 and 3 at 2.84 Å), 1 Al at 2.86 Å and 3 W at 2.98 Å", "Mn1": "6 Mn (3 at 2.42 and 3 at 2.45 Å) and 6 W at 2.84 Å [icosahedron]", "Mn2": "6 Mn (3 at 2.41 and 3 at 2.43 Å), 3 Al at 2.84 Å and 3 W at 2.86 Å [icosahedron]", "Mn3": "6 Mn at 2.34 to 2.51 Å, 5 W (2 at 2.76 and 3 at 2.81 Å) and 1 Al at 2.80 Å [icosahedron]", "Mn4": "6 Mn at 2.33 to 2.51 Å, 2 Al at 2.80 Å and 4 W (1 at 2.81, 2 at 2.82 and 1 at 2.88 Å) [icosahedron]", "Al": "12 Mn (9 at 2.80 and 3 at 2.84 Å) and 4 W (1 at 2.86 and 3 at 3.02 Å)"}, "lowest_mixture_of_other_formulas": [{"formula": "Mn", "share_of_atoms": 0.417}, {"formula": "Mn3Al", "space_group": "I4/mmm", "share_of_atoms": 0.333, "formation_energy_eV_per_atom": -0.186, "structure_is_from": "our own calculations"}, {"formula": "W", "share_of_atoms": 0.25}], "energy_above_that_mixture_meV_per_atom": 126}, "notes_on_the_results": {"notes": ["In its magnetic order, a distortion strains the crystal by up to 0.7% and shifts atoms by up to 0.07 Å, which is averaged out in the structure that is given."]}, "run_times": {"relaxation_and_ground_state": ["r²SCAN single point (12 atoms, 75 k-points, spin-polarised): 3.5 min on 4 vCPUs (AMD EPYC).", "r²SCAN single point, 2 runs (12 atoms, spin-polarised, light settings): 1.8 min (320 k-points) and 4.1 min (288 k-points) on 16 vCPUs (AMD EPYC).", "r²SCAN relaxation, 6 runs (spin-polarised): from 25 s (12 atoms, 320 k-points, 7 steps) to 1.8 min (24 atoms, 128 k-points, 7 steps) on 16 vCPUs (AMD EPYC), summing to 6.8 min.", "r²SCAN single point, 14 runs (12 atoms, light settings): from 17 s (320 k-points) to 1.7 min (288 k-points, spin-polarised) on 4 vCPUs (AMD EPYC), summing to 8.8 min.", "r²SCAN single point, 47 runs (spin-polarised): from 11 s (12 atoms, 8×8×8 k-mesh, light settings) to 2.4 min (24 atoms, 192 k-points, light settings) on 16 vCPUs (AMD EPYC), summing to 30 min.", "r²SCAN single point, with its SCF unconverged, 2 runs (12 atoms, spin-polarised, light settings): 6.2 min (288 k-points) and 7.1 min (320 k-points) on 4 vCPUs (AMD EPYC).", "r²SCAN single point with band energies (24 atoms, 294 k-points, bands at 213 k-points, spin-polarised): 2.4 min on 16 vCPUs (AMD EPYC).", "r²SCAN single point with density of states (24 atoms, 72 k-points, 576-point k-mesh for the density of states, spin-polarised): 65 s on 16 vCPUs (AMD EPYC).", "r²SCAN+SOC single point with density of states (24 atoms, 72 k-points, 576-point k-mesh for the density of states): 3.1 min on 16 vCPUs (AMD EPYC).", "Together these used 15 vCPU-hours."]}}